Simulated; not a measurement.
{"series": "Core levels of the products of the adsorption of oxidants on bare GaAs(110)", "what_changes": "the oxidant", "about": "These values are gathered from the members' own records, and the series may have further members that aren't given here. A pair of members is compared in the methods that have both. The methods disagree on it if two put it in opposite orders, each by more than any stated margin, and it's otherwise too close to tell if one is within that margin. Signs are counted likewise. A percentage is null where the mean size is within the margin. Agreement between methods doesn't show that they're right.", "quantities": [{"quantity": "O 1s binding energy from the clean face's vacuum level, in eV", "methods_and_checks": ["Plane-wave PAW DFT in VASP 6.6.1, as the difference of total energies with and without a core hole, corrected on a surface for the hole's periodic images. Each functional takes the same structure, which r²SCAN+rVV10 in our DFT code relaxed, mostly from a learned potential's proposal. Each element's binding energies are tied to one measured line, so the functionals' agreement on their size shows little, and it's their changes between members that test them. The runs have a frozen core, and on our test molecules r²SCAN's 2p shifts of Al, Si, P and S were on average 6 to 7% larger than all-electron PySCF's, by up to 0.6 eV, and some metals' were off by as large a share or more. A small shift whose initial- and final-state parts nearly cancel can be off by a larger one. A member with unlike atoms of an element gives the sort that its note names. Unless the quantity names an element, that atom can be of another element from one member to the next, as the one that binds comes first. Outside metals each face has its own zero, its vacuum level, so a change of binding energy between faces includes that of their potentials, and spectra wouldn't show it as it stands. Members can differ in their site and coverage, and their own records have the known errors."], "members": [{"member": "H2O2", "note": "1s of O, bonded to Ga and As of the surface; its sort is unchecked against measurements", "r²SCAN": 535.18, "HSE06": 535.08, "PBEsol": 535.29}, {"member": "O3", "note": "1s of O, bonded to 3 Ga of the surface; its sort is unchecked against measurements", "r²SCAN": 535.46, "HSE06": 535.4, "PBEsol": 535.51}, {"member": "N2O", "note": "1s of O, bonded to 3 Ga of the surface; its sort is unchecked against measurements", "r²SCAN": 535.09, "HSE06": 535.01, "PBEsol": 535.17}], "agreement": {"margin": 0.1, "all methods": {"on_each_member's_sign": {"agree": 3, "disagree": 0}, "on_each_pair's_order": {"agree": 2, "disagree": 0, "too_close_to_tell": 1}}, "HSE06 against r²SCAN": {"on_each_member's_sign": {"agree": 3, "disagree": 0}, "on_each_pair's_order": {"agree": 2, "disagree": 0, "too_close_to_tell": 1}, "mean_difference": -0.08, "mean_absolute_difference_as_percent_of_the_mean_size": 0.0, "mean_absolute_difference_in_changes_between_members_as_percent_of_their_mean_size": 10.8}, "PBEsol against r²SCAN": {"on_each_member's_sign": {"agree": 3, "disagree": 0}, "on_each_pair's_order": {"agree": 2, "disagree": 0, "too_close_to_tell": 1}, "mean_difference": 0.08, "mean_absolute_difference_as_percent_of_the_mean_size": 0.0, "mean_absolute_difference_in_changes_between_members_as_percent_of_their_mean_size": 16.2}}}, {"quantity": "shift of the named atom's line from the free molecule's, in eV", "methods_and_checks": ["Plane-wave PAW DFT in VASP 6.6.1, as the difference of total energies with and without a core hole, corrected on a surface for the hole's periodic images. Each functional takes the same structure, which r²SCAN+rVV10 in our DFT code relaxed, mostly from a learned potential's proposal. Each element's binding energies are tied to one measured line, so the functionals' agreement on their size shows little, and it's their changes between members that test them. The runs have a frozen core, and on our test molecules r²SCAN's 2p shifts of Al, Si, P and S were on average 6 to 7% larger than all-electron PySCF's, by up to 0.6 eV, and some metals' were off by as large a share or more. A small shift whose initial- and final-state parts nearly cancel can be off by a larger one. A member with unlike atoms of an element gives the sort that its note names. Unless the quantity names an element, that atom can be of another element from one member to the next, as the one that binds comes first. Outside metals each face has its own zero, its vacuum level, so a change of binding energy between faces includes that of their potentials, and spectra wouldn't show it as it stands. Members can differ in their site and coverage, and their own records have the known errors."], "members": [{"member": "H2O2", "note": "1s of O, bonded to Ga and As of the surface; counted from free H2O2's O bonded to H and O; its sort is unchecked against measurements", "r²SCAN": -5.69, "HSE06": -5.81, "PBEsol": -5.68}, {"member": "O3", "note": "1s of O, bonded to 3 Ga of the surface; counted from free O3's O bonded to O; its sort is unchecked against measurements", "r²SCAN": -6.29, "HSE06": -6.35, "PBEsol": -6.27}, {"member": "N2O", "note": "1s of O, bonded to 3 Ga of the surface; counted from free N2O's O bonded to N; its sort is unchecked against measurements", "r²SCAN": -6.72, "HSE06": -6.67, "PBEsol": -6.65}], "agreement": {"margin": 0.1, "all methods": {"on_each_member's_sign": {"agree": 3, "disagree": 0}, "on_each_pair's_order": {"agree": 3, "disagree": 0}}, "HSE06 against r²SCAN": {"on_each_member's_sign": {"agree": 3, "disagree": 0}, "on_each_pair's_order": {"agree": 3, "disagree": 0}, "mean_difference": -0.0433, "mean_absolute_difference_as_percent_of_the_mean_size": 1.2, "mean_absolute_difference_in_changes_between_members_as_percent_of_their_mean_size": 16.5}, "PBEsol against r²SCAN": {"on_each_member's_sign": {"agree": 3, "disagree": 0}, "on_each_pair's_order": {"agree": 3, "disagree": 0}, "mean_difference": 0.0333, "mean_absolute_difference_as_percent_of_the_mean_size": 0.5, "mean_absolute_difference_in_changes_between_members_as_percent_of_their_mean_size": 5.8}}}, {"quantity": "shift from the substrate's own line, of a surface atom that the species has changed, in eV", "methods_and_checks": ["Plane-wave PAW DFT in VASP 6.6.1, as the difference of total energies with and without a core hole, corrected on a surface for the hole's periodic images. Each functional takes the same structure, which r²SCAN+rVV10 in our DFT code relaxed, mostly from a learned potential's proposal. Each element's binding energies are tied to one measured line, so the functionals' agreement on their size shows little, and it's their changes between members that test them. The runs have a frozen core, and on our test molecules r²SCAN's 2p shifts of Al, Si, P and S were on average 6 to 7% larger than all-electron PySCF's, by up to 0.6 eV, and some metals' were off by as large a share or more. A small shift whose initial- and final-state parts nearly cancel can be off by a larger one. A member with unlike atoms of an element gives the sort that its note names. Unless the quantity names an element, that atom can be of another element from one member to the next, as the one that binds comes first. Outside metals each face has its own zero, its vacuum level, so a change of binding energy between faces includes that of their potentials, and spectra wouldn't show it as it stands. Members can differ in their site and coverage, and their own records have the known errors."], "members": [{"member": "H2O2", "note": "2p3/2 of surface Ga bonded to 2 As, and to O of the species; its sort is unchecked against measurements", "r²SCAN": 0.49, "HSE06": 0.52, "PBEsol": 0.44}, {"member": "O3", "note": "2p3/2 of surface Ga bonded to 3 As, and to O of the species; its sort is unchecked against measurements", "r²SCAN": 0.19, "HSE06": 0.25, "PBEsol": 0.16}, {"member": "N2O", "note": "2p3/2 of surface Ga bonded to 3 As, and to O of the species; its sort is unchecked against measurements", "r²SCAN": 0.02, "HSE06": 0.05, "PBEsol": 0.02}], "agreement": {"margin": 0.1, "all methods": {"on_each_member's_sign": {"agree": 2, "disagree": 0, "too_close_to_tell": 1}, "on_each_pair's_order": {"agree": 3, "disagree": 0}}, "HSE06 against r²SCAN": {"on_each_member's_sign": {"agree": 2, "disagree": 0, "too_close_to_tell": 1}, "on_each_pair's_order": {"agree": 3, "disagree": 0}, "mean_difference": 0.04, "mean_absolute_difference_as_percent_of_the_mean_size": 17.1, "mean_absolute_difference_in_changes_between_members_as_percent_of_their_mean_size": 6.4}, "PBEsol against r²SCAN": {"on_each_member's_sign": {"agree": 2, "disagree": 0, "too_close_to_tell": 1}, "on_each_pair's_order": {"agree": 3, "disagree": 0}, "mean_difference": -0.0267, "mean_absolute_difference_as_percent_of_the_mean_size": 11.4, "mean_absolute_difference_in_changes_between_members_as_percent_of_their_mean_size": 10.6}}}]}